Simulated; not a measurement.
{"formula": "C7H8MnO7", "space_group": "P3_221", "property": "refractive index and optical absorption", "method": {"name": "r²SCAN+rVV10 by independent particles, moved to HSE06's gap, without excitons, local fields, phonons or spin–orbit coupling", "program": "dft", "known_error": "We have no test on magnets, and in our tests on 54 other crystals with direct gaps over 1.2 eV, it missed the refractive index measured below the gap by 3% on average."}, "notes": ["In a magnet one shift for all transitions is crude, and those within an ion's own shell, which colour many such crystals, are missing.", "The onsets share the error of HSE06's gap. In our tests on eight chalcogenides of divalent manganese, HSE06 missed the measured gap by 0.3 eV on average, and was about 1 eV too narrow in the one oxide.", "The remaining notes are on the crystal's structure and ground state.", "Without a U, the gap in r²SCAN+rVV10 of a compound with moments on an open d shell can be several times too narrow.", "r²SCAN+rVV10 can choose the wrong magnetic order, or give one to a crystal that really has none."], "values": {"refractive_index_at_long_wavelengths": 1.65, "electronic_permittivity": 2.73, "refractive_index_at_589_nm": 1.7, "refractive_index_at_589_nm_by_polarisation": {"across c": 1.68, "along c": 1.73}, "birefringence_at_long_wavelengths": 0.055, "birefringence_at_589_nm": 0.046, "abbe_number": 19, "onset_of_direct_absorption_at_1_per_μm_eV": 3.8, "onset_above_band_gap_eV": 0.0, "onset_of_direct_absorption_at_10_per_μm_eV": 3.87, "direct_absorption_at_589_nm_per_μm": 0, "efficiency_of_an_ideal_solar_cell_0.5_μm_thick_by_direct_absorption_percent": 0.3}, "structure": {"cell": {"a": 9.017, "c": 10.733}, "sites": [["Mn", "3a", 0.0305, 0, "2/3"], ["H", "6c", 0.0734, 0.4736, 0.6394], ["H", "6c", 0.128, 0.7492, 0.5506], ["H", "6c", 0.1835, 0.7967, 0.3609], ["H", "6c", 0.3024, 0.736, 0.4178], ["C", "3b", 0.2587, 0, "1/6"], ["C", "3b", 0.4221, 0, "1/6"], ["C", "3b", 0.7297, 0, "1/6"], ["C", "6c", 0.0411, 0.5185, 0.7233], ["C", "6c", 0.0448, 0.6741, 0.725], ["O", "3b", 0.8765, 0, "1/6"], ["O", "6c", 0.0551, 0.2196, 0.9295], ["O", "6c", 0.088, 0.7837, 0.6274], ["O", "6c", 0.1869, 0.7158, 0.421]], "relaxed_in": "r²SCAN+rVV10", "starting_structure": "a measured one from the Crystallography Open Database"}, "ground_state": {"method": "r²SCAN+rVV10", "program": "dft", "energy_above_hull_meV_per_atom": 163, "magnetic_order": "antiferromagnetic"}, "notes_on_the_results": {"notes": ["Every transition is moved up by 1.43 eV, which makes the least direct gap 3.79 eV, as in HSE06. That is also its band gap.", "The transition across r²SCAN+rVV10's least direct gap is weak: its Kane energy 2|p|²/m is 0.02 eV, as a mean over polarisations. That is summed over the 2 transitions within about 0.03 eV of the lowest. The first transition at that point whose mean Kane energy is 1 eV or more lies 0.99 eV higher. But absorption is strong just above that gap, so the transition across the least direct gap doesn't describe the edge.", "The polarisations' onsets lie close together: their spread, from where one reaches 1 per μm to where all do, is 0.01 eV.", "Up to 11 eV, the mean ε₂, smoothed by 0.1 eV, has 7 peaks, of which the lowest in energy and the most prominent are 1.1 at 3.9 eV, 3.0 at 4.8 eV, 2.2 at 5.5 eV and 2.8 at 6.5 eV."]}, "run_times": {"this_property": ["HSE06 single point with band energies (138 atoms, 4 k-points, bands at 2 k-points, spin-polarised): 4.3 min on 32 vCPUs (AMD EPYC).", "r²SCAN+rVV10 single point with independent-particle optics (138 atoms, 32 k-points, 660 bands, k·p interpolation between the k-points, spin-polarised): 6.8 min on 16 vCPUs (AMD EPYC).", "r²SCAN+rVV10 single point with independent-particle optics (138 atoms, 32 k-points, 1 k-point for the optics, 211 empty bands, spin-polarised): 6.7 min on 16 vCPUs (AMD EPYC).", "Together these used 5.9 vCPU-hours."]}}